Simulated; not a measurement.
{"formula": "AgCuNiF6", "space_group": "P-1", "property": "magnetic ordering temperature, exchange couplings and magnons", "method": {"name": "r²SCAN+U (U = 3 eV on Cu and 2.4 eV on Ni) fit to collinear orders' energies, with a classical Monte Carlo", "program": "The DFT code and UppASD 6.0.2", "known_error": "On oxides and fluorides with a U it was mostly too low, and came within a quarter of the measured ordering temperature for 7 of 9 in our first test but only 1 of 11 in a second, where it gave 0.1 to 2 times the measured one, and it was far too high for a ferromagnetic iodide."}, "notes": ["These values belong to the calculated collinear order, which may well not be the real one, and another order would have others.", "The couplings are from the energies of collinear orders, with the relaxed crystal held. 23 runs were made, in cells of up to 36 atoms. The k-meshes have 48 to 96 points.", "The Curie–Weiss temperature is much rougher than an ordering temperature, and can have the wrong sign where couplings compete.", "With a U the couplings and magnons may still be too strong. Classical spins order too low, which can hide that in the temperature.", "An element's sites are numbered as they come in the structure.", "The remaining notes are on the crystal's structure and ground state.", "r²SCAN+U can choose the wrong magnetic order, or give one to a crystal that really has none.", "Where Cu is beyond divalent, the gap and the moments can be false: r²SCAN with a U gave both to LaCuO₃, whose films are paramagnetic metals (Wang et al., arXiv:2504.07369, 2025).", "With a U, an order of the d orbitals can distort a crystal far more than it really does."], "caution": "The crystal's structure or ground state is in some doubt; see the notes after the results.", "values": {"curie_temperature_K": null}, "structure": {"cell": {"a": 5.09, "b": 5.278, "c": 9.572, "alpha": 88.94, "beta": 88.37, "gamma": 61.63}, "sites": [["Ag", "1a", 0, 0, 0], ["Ag", "1b", 0, 0, 0.5], ["Cu", "2i", 0.3126, 0.3724, 0.2503], ["Ni", "2i", 0.3526, 0.2948, 0.7498], ["F", "2i", 0.005, 0.6002, 0.8539], ["F", "2i", 0.0366, 0.3033, 0.6282], ["F", "2i", 0.3259, 0.0236, 0.3611], ["F", "2i", 0.3386, 0.6921, 0.1301], ["F", "2i", 0.3464, 0.9787, 0.8637], ["F", "2i", 0.3972, 0.6016, 0.6446]], "relaxed_in": "r²SCAN+U (U = 3 eV on Cu and 2.4 eV on Ni)", "starting_structure": "a calculated one from the Alexandria database"}, "ground_state": {"method": "r²SCAN+U", "program": "dft", "energy_above_hull_meV_per_atom": 25, "magnetic_order": "ferrimagnetic", "kind_of_order_is_decided_in_this_method": false}, "notes_on_the_results": {"notes": ["Without a U, this fit gave KCuF₃ five times its measured temperature, so with spins on Cu none of the figures below is given as a value.", "They are fitted to E = −Σ J e·e over pairs of unit vectors, so a positive J favours parallel spins. There are 16 couplings, out to 4.8 Å, which take in those of longer bonds. Of the couplings, 6 are too small to tell from none, and taken as none. The fit has no separate term for one bond within that reach, at 4.79 Å, so its coupling is either missing or taken in by others. The fit misses the energies by 0.29 meV per spin, where those energies span 28 meV per spin. So large a misfit could hide weak couplings that matter, so the results are rough. The spins are Ag2 1.0, Ag1 1.0, Cu 1.0 and Ni 2.0 μB, by the orders' net moments. Divalent silver is like divalent copper, for which KCuF₃ came out over four times too warm, and it has hardly been tested here.", "The chief couplings in meV, each with the first atom's number of such neighbours and how their spins lie: Cu–Ni +1.5 (1 at 3.10 Å, parallel); Ag1–Ni −9.6 (2 at 3.69 Å, opposed), −10.4 (2 at 3.80 Å, opposed), +0.8 (2 at 4.07 Å, opposed); Ag2–Ni −4.9 (2 at 3.72 Å, opposed), −15.6 (2 at 3.79 Å, opposed); Ag1–Cu −0.6 (2 at 3.76 Å, opposed); Ag2–Cu −2.2 (2 at 3.83 Å, opposed), +0.9 (2 at 3.95 Å, opposed); Ag2–Ag1 −1.4 (2 at 4.79 Å, parallel).", "All of one atom's couplings add up to: Ag2 +40.7, Ag1 +36.6, Cu +3.27, Ni +41.0 meV. In such a sum each counts as positive where it favours this order. In the model, parallel spins lie 28 meV per spin above this order, with the structure held.", "Cooled in UppASD, the model ends in another collinear order, 0.16 meV per spin below this order. That gain is 1.2% of the cooled state's energy. In that state the Ag1–Cu pairs at 3.76 Å that are opposed in this order have a mean cosine of +1.00, and the Ag1–Ni pairs at 4.07 Å that are opposed in this order have a mean cosine of +1.00. The gain is under twice what the fit misses its own energies by, so it doesn't show which state is really lower.", "In a classical Monte Carlo (UppASD) the cooled state orders at 83 K, against 154 K in mean field. That state isn't the collinear order that was calculated. In one direction the order has next to no stiffness, so the Monte Carlo's figure depends much on the shape of the sample that was simulated, and isn't given as a value. The Curie–Weiss temperature is −102 K for these classical spins. In a ferrimagnet the Curie–Weiss temperature describes only the susceptibility far above the transition, and says little about the transition itself.", "With the same couplings, quantum spins that all had one S would have mean-field and Curie–Weiss temperatures (S + 1)/S times as large as these classical ones. But the model's moments differ in size, and if the real spins do too, no such factor holds.", "The remaining notes are on the crystal's structure and ground state.", "The crystal's structure is within 0.1 Å of space group C2/c.", "The crystal's relaxation began in space group P-31c with 18 atoms in the primitive cell, and didn't keep that symmetry.", "The magnetic order is undecided, since the lowest states are too close to rank with confidence.", "The gap depends on the order: in r²SCAN+U and on the same k-points, another state, with opposed spins and no net moment, has a gap that is 0.23 eV wider.", "The crystal has moments on Ag, which has no U, and in our tests on such compounds the gap in r²SCAN+U was typically a third of HSE06's."]}, "run_times": {"this_property": ["r²SCAN+U single point, 23 runs (spin-polarised): from 15 s (18 atoms, 96 k-points) to 44 s (36 atoms, 48 k-points) on 16 vCPUs (AMD EPYC), summing to 10 min.", "UppASD, classical Heisenberg Monte Carlo temperature scan with the model's ground state (6 spins and 20 couplings per cell, supercells of some thousands of spins): 35 s on 16 vCPUs (AMD EPYC).", "Together these used 2.9 vCPU-hours."]}}